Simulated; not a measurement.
{"formula": "Bi2MnTe4", "space_group": "R-3m", "property": "the electronic and static permittivities, Born charges and optical vibrations at Γ", "method": {"name": "the dielectric response, starting from the crystal as relaxed in HSE06", "program": "our DFT code", "as_run": ["Our DFT code calculated the response to a field and the vibrations at Γ by perturbation theory in HSE06, for the relaxed crystal, in its magnetic order. The force constants come from a coarser k-mesh than usual, on which soft polar vibrations come out too soft."], "in_general": "Perturbation theory gives the electronic permittivity and, except in most magnets, the Born charges. Where it can't take the ground state's functional, another stands in. Harmonic vibrations give the ions' part. Against measurements, r²SCAN's electronic permittivity was typically 5% off (HSE06's 2%), at worst 31% high or 66% low, and the top frequency 3%. Across 120 crystals, r²SCAN's static permittivity was typically 4% off below 20, and 21% above. Our DFT code gives the electrons' response and force constants. A repeat uses VASP. Our own scripts take slopes where runs give only forces or Berry phases, impose symmetry and sum rules, find the modes, and apply Gonze and Lee's formulas."}, "notes": ["Our DFT code calculated the response to a field and the vibrations at Γ by perturbation theory in HSE06, for the relaxed crystal, in its magnetic order. The force constants come from a coarser k-mesh than usual, on which soft polar vibrations come out too soft."], "caution": "Some of these results are doubtful; see the notes after them.", "values": {"electronic_permittivity": null, "static_permittivity": null, "refractive_index": null, "birefringence": null, "lowest_optical_vibration_at_Γ_in_cm⁻¹": null, "highest_vibration_at_Γ_without_the_longitudinal_shift_in_cm⁻¹": null, "highest_vibration_at_Γ_with_the_longitudinal_shift_in_cm⁻¹": null}, "structure": {"cell": {"a": 4.335, "c": 42.821}, "sites": [["Bi", "6c", 0, 0, 0.4195], ["Mn", "3a", 0, 0, 0], ["Te", "6c", 0, 0, 0.126], ["Te", "6c", 0, 0, 0.2968]], "relaxed_in": "HSE06", "starting_structure": "a measured one from the Crystallography Open Database"}, "notes_on_the_results": {"notes": ["This tool's values are printed only as calculated, and are too unsure to count as results. The response to a field didn't converge with the k-points of our usual mesh, and a run on a finer one gave no result. It has a soft vibration that may be polar, which may need a finer k-mesh than is used for a cell of this size.", "Electronic permittivity ε∞, with the ions held: 15.73 in the plane of a and b and 10.23 along c, with a mean of 13.90. Well below the gap and above the vibrations, the mean gives a refractive index of 3.728, and the birefringence is 0.767, with the lower index for a field along c.", "Born charges in e, as means over directions: Bi +4.99 (principal values +2.13, +6.41 and +6.41), Mn +3.41 (principal values +2.43, +3.90 and +3.90), Te1 −2.77 (principal values −3.77, −3.77 and −0.75), Te2 −3.92 (principal values −4.59, −4.59 and −2.60).", "Static permittivity, with the ions free and the cell held: 69.5 in the plane of a and b and 13.7 along c, with a mean of 50.9. Of the 37.0 that the ions add to the mean, 23.6 comes from the vibration at 51 cm⁻¹ (kinetic energy 54% Te and 40% Bi) and 11.6 from that at 93 cm⁻¹ (55% Te, 34% Mn and 11% Bi). The polar vibrations' mean frequency, weighted by what each adds and taken over inverse squares, is 60 cm⁻¹.", "Optical vibrations at Γ, without the longitudinal shift, in cm⁻¹: 26 (×2), 42, 51* (×2), 62 (×2), 88*, 93* (×2), 110 (×2), 120, 128* (×2), 139*, 151, 159*. Those marked * are infrared-active. The lowest one's kinetic energy is 62% Bi and 38% Te, and the highest one's 56% Mn, 25% Te and 20% Bi. With the field that a long polar wave brings, the highest frequency in any direction is 164 cm⁻¹, and that vibration's kinetic energy is 80% Mn and 18% Te."], "on_the_method": {"caveats": ["This tool's values are printed only as calculated, and are too unsure to count as results. The response to a field didn't converge with the k-points of our usual mesh, and a run on a finer one gave no result. It has a soft vibration that may be polar, which may need a finer k-mesh than is used for a cell of this size."]}}, "run_times": {"this_calculation": ["Our DFT code, HSE06 DFPT Γ-point phonons with their ground state (14 atoms, 16 k-points, spin-polarised): 77 min on 32 vCPUs (AMD EPYC).", "Our DFT code, HSE06 single point (14 atoms, 25 k-points, spin-polarised): 3.2 min on 16 vCPUs (AMD EPYC).", "Our DFT code, HSE06 DFPT permittivity and Born charges with their ground state (14 atoms, 25 k-points, spin-polarised): 35 min on 32 vCPUs (AMD EPYC).", "Our DFT code, HSE06 DFPT permittivity and Born charges with their ground state, unfinished (14 atoms, 64 k-points, spin-polarised): 10 h on 32 vCPUs (Intel Xeon).", "Together these used 381 vCPU-hours."]}}